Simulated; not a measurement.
{"formula": "TiMoF6", "space_group": "C2/m", "property": "refractive index and optical absorption", "method": {"name": "r²SCAN+U by independent particles, moved to HSE06's gap, without excitons, local fields, phonons or spin–orbit coupling", "program": "dft", "known_error": "We have no test on magnets, and in our tests on 54 other crystals with direct gaps over 1.2 eV, it missed the refractive index measured below the gap by 3% on average."}, "notes": ["In a magnet one shift for all transitions is crude, and those within an ion's own shell, which colour many such crystals, are missing.", "The onsets share the error of HSE06's gap. In our tests on 44 magnetic insulators of 3d metals, HSE06 missed the measured gap, mostly an edge of absorption, by 0.7 eV on average, and was usually too wide.", "The remaining notes are on the crystal's structure and ground state.", "The gap in r²SCAN+U may be too narrow, but a U on Mo or W can also open a gap in a crystal that is really a metal.", "r²SCAN+U can choose the wrong magnetic order, or give one to a crystal that really has none.", "With a U, an order of the d orbitals can distort a crystal far more than it really does."], "caution": "Some of these results are doubtful; see the notes after them.", "structure": {"cell": {"a": 7.855, "b": 8.085, "c": 5.58, "beta": 134.69}, "sites": [["Ti", "2a", 0, 0, 0], ["Mo", "2b", 0, 0.5, 0], ["F", "4g", 0, 0.2465, 0], ["F", "4i", 0.1902, 0, 0.8986], ["F", "4i", 0.297, 0, 0.4927]], "relaxed_in": "r²SCAN+U (U = 1.4 eV on Ti and 2.7 eV on Mo)", "starting_structure": "a calculated one from the Open Quantum Materials Database"}, "values": {"refractive_index_at_long_wavelengths": 1.51, "electronic_permittivity": 2.29, "refractive_index_at_589_nm": 1.53, "refractive_index_at_589_nm_by_polarisation": {"at 62° from c": 1.52, "along b": 1.53, "at 17° from a": 1.54}, "birefringence_at_long_wavelengths": 0.017, "birefringence_at_589_nm": 0.02, "abbe_number": 39, "onset_of_direct_absorption_at_1_per_μm_eV": 4.78, "onset_above_band_gap_eV": 1.71, "onset_of_direct_absorption_at_10_per_μm_eV": 4.82, "direct_absorption_at_589_nm_per_μm": 0, "efficiency_of_an_ideal_solar_cell_0.5_μm_thick_by_direct_absorption_percent": 0.3}, "ground_state": {"method": "r²SCAN+U", "program": "dft", "energy_above_hull_meV_per_atom": 15, "magnetic_order": "antiferromagnetic", "kind_of_order_is_decided_in_this_method": false}, "notes_on_the_results": {"notes": ["Every transition is moved up by 1.19 eV, which makes the least direct gap 3.08 eV, as in HSE06. That is also its band gap.", "The transition across r²SCAN+U's least direct gap is forbidden or nearly so: its Kane energy 2|p|²/m is under 0.01 eV. No transition at that point up to 3.0 eV higher has a mean Kane energy of 1 eV.", "Direct absorption that is under 1 per μm, but can still matter in a thick piece, begins at the least direct gap of 3.08 eV.", "Some polarisation reaches 1 per μm at 3.85 eV, but from 3.93 to 4.77 eV none does, and only at 4.88 eV do they all. The first polarisation lies along b and the last nearly perpendicular to the ab plane, 90° apart. In between, the strongest absorption falls back to 0.01 per μm, at 4.23 eV.", "Up to 10 eV, the mean ε₂, smoothed by 0.1 eV, has peaks of 1.7 at 4.9 eV, 0.87 at 5.5 eV, 0.54 at 6.8 eV and 1.1 at 8.3 eV.", "Sunlight (AM1.5G) offers 1.5 mA/cm² above the band gap of 3.08 eV, of which a film 500 nm thick on a mirror, with no reflection at its front, absorbs 0.1. With only the radiative loss of a perfect absorber with that gap, a film's efficiency would be 0.3%.", "A weaker band lies below the main absorption, and the onset at 1 per μm may be either's.", "The remaining notes are on the crystal's structure and ground state.", "The crystal's relaxation began in space group Fm-3m with 8 atoms in the primitive cell, and didn't keep that symmetry.", "The magnetic order is undecided, since the order that was lowest in rougher runs has no final run on this structure.", "The pattern of the opposed spins is in doubt, since the order that was lowest in rougher runs seems to lack a change of structure by which the ground state gained."]}, "run_times": {"this_property": ["HSE06 single point with band energies (16 atoms, 30 k-points, bands at 6 k-points, spin-polarised): 47 s on 16 vCPUs (AMD EPYC).", "r²SCAN+U single point with independent-particle optics (16 atoms, 192 k-points, 141 bands, k·p interpolation between the k-points, spin-polarised): 73 s on 16 vCPUs (AMD EPYC).", "r²SCAN+U single point with independent-particle optics (16 atoms, 192 k-points, 1 k-point for the optics, 44 empty bands, spin-polarised): 47 s on 16 vCPUs (AMD EPYC).", "Together these used 45 vCPU-minutes."]}}